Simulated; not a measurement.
{"formula": "YbTe", "space_group": "Fm-3m", "property": "the gap and the moments in HISS, a hybrid with two range separations", "method": {"name": "a middle-range hybrid, starting from the crystal as relaxed in r²SCAN+rVV10", "program": "our DFT code", "run_in": "HISS", "in_general": "HISS has exact exchange only at middle range (Lucero et al., 2012). Spin–orbit coupling and zero-point motion are left out. Allowing for those, in our tests it usually beat HSE06 in main-group semiconductors above 1.5 eV (tetrahedral ones mostly within 0.3), copper and silver halides, and wide-gap ionic crystals, though there it stays too narrow. Narrower gaps were too wide, and transition-metal oxides' by up to 3 eV. Our DFT code gives the levels and the moments, and our own scripts find the band edges among them.", "caveats": ["Spin–orbit coupling, which is left out, may narrow this gap. In our tests on 257 tellurides, pooled over methods from PBE and r²SCAN to hybrids and G₀W₀, it took 0.2 eV off the gap in the median, and up to 0.6.", "With divalent ytterbium a hybrid's gap can depend on the code. In HSE06, on the same structures of YbS, YbSe and YbTe, VASP's gap was narrower than that of our DFT code by 12 to 17%, which is about 0.1 eV. In those DFT code is probably nearer to HSE06's own result, since its all-electron and PAW gaps differed by 1% in YbSe, though no independent code has confirmed that. YbB₆ went the other way, with a small gap in VASP and none in our DFT code.", "The authors of HISS fitted its three parameters partly to the band gaps of a small set of solids, and this crystal may have been among them."]}, "notes": ["Our DFT code calculated the crystal as relaxed in r²SCAN+rVV10, with no atom moved, in HISS, which has exact exchange only at middle range, on PBE: at most 36%, where two electrons are 0.8 Å apart, and none where they meet or are far apart."], "values": {"band_gap_by_HISS_in_eV": 1.37, "excess_of_the_least_direct_gap_over_the_band_gap_by_HISS_in_eV": 0.6}, "structure": {"cell": {"a": 6.226}, "sites": [["Yb", "4a", 0, 0, 0], ["Te", "4b", 0.5, 0.5, 0.5]], "relaxed_in": "r²SCAN+rVV10", "starting_structure": "a measured one from the Crystallography Open Database"}, "notes_on_the_results": {"notes": ["Band gap (HISS): 1.37 eV, indirect, from Γ to X. The least direct gap is 1.96 eV, at X. Spin–orbit coupling, which is left out, may narrow this gap. In our tests on 257 tellurides, pooled over methods from PBE and r²SCAN to hybrids and G₀W₀, it took 0.2 eV off the gap in the median, and up to 0.6.", "Band gap (r²SCAN+rVV10): none, as the valence and conduction bands overlap, by at least 0.17 eV. The density of states at the Fermi level, averaged over about 0.1 eV, is 0.44 per eV per atom. But r²SCAN puts ytterbium's filled 4f states too high, which often closes a gap. The electrons here nearly fill whole bands, so the real crystal may well be a semiconductor."]}, "run_times": {"this_calculation": ["Our DFT code, HISS single point with band energies, 2 runs (2 atoms, 6×6×6 k-mesh, bands at 3 k-points): 12 to 22 s each on 16 vCPUs (Intel Xeon)."]}}